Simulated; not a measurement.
{"formula": "WPt6Cu5", "space_group": "Cmmm", "property": "relaxed structure and formation energy", "method": {"name": "r²SCAN", "program": "our DFT code", "known_error": "On alloys and other crystals with few anions or none in our tests, it missed measured formation enthalpies by 0.05 eV per atom and volumes by 1.5% on average. Its competing phases and elements may have used any of our builds. Put on one zero, their energies agreed within 0.13 meV per atom in nine of ten, but about one magnetic run in fifty ended in another state."}, "notes": ["A learned potential took the relaxation's first steps, and DFT finished it. No distortion of lower symmetry was looked for, except any that an order of spins or orbitals brings, so the crystal may be unstable against one.", "The values with spin–orbit coupling rest on a further run, with no atom moved. All the others leave it out. In our tests on six compounds, our DFT code and VASP differed by 0.01 eV per atom on average in the coupling's effect on the formation energy.", "The hull is built from a list of measured and predicted phases of these elements, in the same method. Most of those were relaxed by a learned potential and then loosely by DFT, which in a few left the potential's cell as it was.", "In our tests the cohesive energies of 22 transition metals missed by 0.4 eV per atom on average, and a compound carries its elements' errors in proportion.", "The states at the Fermi level are averaged over about 0.1 eV.", "A label such as Pt1 counts that element's sites, in the structure's order.", "The formation energy is relative to bcc W, fcc Pt and fcc Cu.", "Our list of phases has no other structure of this formula, so none was compared."], "values": {"formation_energy_eV_per_atom": -0.214, "energy_above_hull_meV_per_atom": 10, "cohesive_energy_eV_per_atom": 5.34, "band_gap_eV": 0.0, "states_at_fermi_level_per_eV_per_atom": 0.48, "unenhanced_sommerfeld_coefficient_mJ_per_K2_per_mol_of_atoms": 1.13, "density_g_per_cm3": 16.75, "volume_Å3_per_atom": 13.82, "magnetic_order": "none", "formation_energy_with_spin_orbit_eV_per_atom": -0.198, "band_gap_with_spin_orbit_eV": 0.0, "states_at_fermi_level_with_spin_orbit_per_eV_per_atom": 0.47, "dimensions_of_bonding": 3, "is_polar": false, "nearest_neighbours_Å": {"W–Pt": 2.64, "Pt–Cu": 2.65}, "neighbours": {"W": "8 Pt (4 at 2.64 and 4 at 2.66 Å) and 4 Cu at 2.77 Å [cuboctahedron]", "Pt1": "2 W at 2.64 Å, 6 Cu (2 at 2.65, 2 at 2.67 and 2 at 2.69 Å) and 4 Pt at 2.76 Å [cuboctahedron]", "Pt2": "7 Cu (6 at 2.66 and 1 at 2.68 Å), 1 W at 2.66 Å and 4 Pt (2 at 2.76 and 2 at 2.77 Å) [cuboctahedron]", "Cu1": "8 Pt (4 at 2.66 and 4 at 2.69 Å) and 4 Cu at 2.75 Å [cuboctahedron]", "Cu2": "8 Pt (2 at 2.65 and 6 at 2.66 Å), 2 Cu at 2.75 Å and 2 W at 2.77 Å [cuboctahedron]", "Cu3": "8 Pt (4 at 2.66, 2 at 2.67 and 2 at 2.68 Å) and 4 Cu (2 at 2.75 and 2 at 2.80 Å) [cuboctahedron]"}, "shortest_distances_of_other_pairs_Å": {"W–W": 3.91}, "lowest_mixture_of_other_formulas": [{"formula": "PtCu3", "space_group": "Pm-3m", "share_of_atoms": 0.485, "formation_energy_eV_per_atom": -0.158, "structure_is_from": "the Materials Project"}, {"formula": "WPt6Cu", "space_group": "P4/mmm", "share_of_atoms": 0.424, "formation_energy_eV_per_atom": -0.273, "structure_is_by_analogy": true}, {"formula": "WPt2", "space_group": "Immm", "share_of_atoms": 0.091, "formation_energy_eV_per_atom": -0.348, "structure_is_from": "the Materials Project"}], "energy_above_that_mixture_meV_per_atom": 10}, "structure": {"cell": {"a": 3.91, "b": 11.73, "c": 7.23}, "sites": [["W", "2a", 0, 0, 0], ["Pt", "4l", 0, 0.5, 0.2454], ["Pt", "8n", 0, 0.1665, 0.2504], ["Cu", "2d", 0, 0, 0.5], ["Cu", "4i", 0, 0.3327, 0], ["Cu", "4j", 0, 0.3353, 0.5]], "relaxed_in": "r²SCAN", "before_relaxation": {"source": "a calculated one from the Alexandria database", "space_group": "Cmmm", "cell": {"a": 3.943, "b": 11.846, "c": 7.314}, "sites": [["W", "2a", 0, 0, 0], ["Pt", "4l", 0, 0.5, 0.2448], ["Pt", "8n", 0, 0.1666, 0.2498], ["Cu", "2d", 0, 0, 0.5], ["Cu", "4i", 0, 0.3329, 0], ["Cu", "4j", 0, 0.3358, 0.5]]}}, "notes_on_the_results": {"notes": ["No lower state came from starting with parallel or opposed spins."]}, "run_times": {"relaxation_and_ground_state": ["The learned potential PET-MAD, first guess at the structure, which DFT may not use (12 atoms): 14 s on 4 vCPUs (Intel Xeon).", "Our DFT code, r²SCAN single point, 10 runs (12 atoms): from 11 s (225 k-points, light settings) to 30 s (540 k-points) on 4 vCPUs (AMD EPYC), summing to 3.0 min.", "Our DFT code, r²SCAN single point, 4 runs (24 atoms, spin-polarised, light settings): from 22 s (120 k-points) to 28 s (150 k-points) on 16 vCPUs (AMD EPYC), summing to 1.7 min.", "Our DFT code, r²SCAN relaxation, 2 runs (12 atoms): 12 s (240 k-points, 5 steps) and 16 s (540 k-points, 4 steps) on 16 vCPUs (AMD EPYC).", "Our DFT code, r²SCAN single point with band energies (12 atoms, 300 k-points, bands at 244 k-points): 17 s on 16 vCPUs (AMD EPYC).", "Our DFT code, r²SCAN single point with density of states (12 atoms, 108 k-points, 864-point k-mesh for the density of states): 12 s on 16 vCPUs (AMD EPYC).", "Our DFT code, r²SCAN+SOC single point with density of states (12 atoms, 108 k-points, 864-point k-mesh for the density of states): 45 s on 16 vCPUs (AMD EPYC).", "Together these used 68 vCPU-minutes."]}}